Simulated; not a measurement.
{"material": "amorphous La₀.₈Al₀.₂O₁.₂₉N₀.₁₄ on Si₃Ge", "family": "amorphous insulators on silicon, germanium and other cubic channels", "design": {"channel": "Si3Ge", "host": "La", "guest": "Al", "share": 0.2, "nitrogen": 0.1}, "what": "one cell of amorphous La₀.₈Al₀.₂O₁.₂₉N₀.₁₄", "formula": "Al8La32N6O51", "method": "Quenched from the melt with the learned potential PET-MAD, which also gave the vibrations, and relaxed with its cell in r²SCAN (our DFT code). The gap with vibrations is from one snapshot, so its difference from the gap at rest is noisy. A gap is at Γ. It passes over one filled level for every 20 anions, and up to as many empty ones that are spread over fewer than ten atoms. The optical permittivity is from r²SCAN in VASP.", "check_against_measurements": {"summary": "This method failed its check, against internal photoemission from one group on 12 channels and photoemission from seven groups on silicon. Between channels, a change in the insulator's conduction edge over the channel's valence edge was 0.68 eV off (root mean square), where 0.5 was allowed and predicting no change gives 0.70. A change of insulator was 0.69 eV off for electrons, against 0.64, and 0.87 for holes, against 0.92. Without silica, both were about twice as far off as predicting no change. Against internal photoemission, the conduction edges of insulators other than silica lay 0.5 eV too low on silicon, on average, and 0.5 eV too high on germanium. Barriers for holes were 0.7 eV too high on average, and Al₂O₃'s and HfO₂'s on silicon 0.9 to 2.3 eV too high. Nine of the alloy channels weren't compared, SiGe among them. The channel's gap, which the barrier for electrons subtracts, is unchecked, as are the density, the permittivity and the bonds.", "properties": {}}, "caveats": ["By our own rule, a cell is partly crystallised if its cations' strongest Bragg peak is over half a perfect crystal's. Glassy ones have 0.15 to 0.4 of it, and some lie between.", "The hybrid's gaps of these glasses can miss those of real films by about 2 eV either way. Silica's is 9.9 eV against a measured 8.9 (Afanas'ev and Stesmans, 2000)."], "quench_ps": 14.4, "partly_crystallised": false, "density_g_cm3": 5.683, "optical_permittivity_zz": 4.263, "gap_ev": {"r2scan": 3.124, "hse06": 3.885, "dielectric_dependent_pbe0": 4.496, "dielectric_dependent_pbe0_with_vibrations": 4.598}, "cations": {"Al": {"anions_around": 4.0, "median_bond_angstrom": 1.776}, "La": {"anions_around": 6.312, "median_bond_angstrom": 2.48}}, "largest_force_left_ev_angstrom": 0.168, "structure_from_learned_potential": {"lattice_angstrom": [[11.707, 0.0, 0.0], [0.0, 11.707, 0.0], [0.0, 0.0, 11.707]], "sites_fractional": [["La", 0.7325, 0.1629, 0.6912], ["O", 0.5336, 0.8729, 0.514], ["La", 0.1175, 0.0569, 0.9095], ["O", 0.1274, 0.0184, 0.7015], ["O", 0.7086, 0.9271, 0.3588], ["O", 0.0241, 0.9459, 0.2086], ["La", 0.8322, 0.8533, 0.2145], ["Al", 0.0471, 0.7688, 0.0073], ["La", 0.7417, 0.858, 0.5675], ["La", 0.2177, 0.528, 0.8552], ["La", 0.2023, 0.2836, 0.3539], ["La", 0.3301, 0.5776, 0.4209], ["La", 0.5328, 0.8505, 0.3167], ["O", 0.3532, 0.493, 0.0191], ["O", 0.0432, 0.1699, 0.0795], ["O", 0.0962, 0.3897, 0.9677], ["La", 0.9206, 0.6502, 0.7872], ["O", 0.8441, 0.1161, 0.2104], ["Al", 0.6431, 0.7091, 0.8563], ["O", 0.0019, 0.3784, 0.441], ["O", 0.5913, 0.5933, 0.9527], ["N", 0.304, 0.0054, 0.9587], ["O", 0.6904, 0.9718, 0.7253], ["O", 0.5946, 0.3156, 0.7427], ["La", 0.0308, 0.0497, 0.5055], ["N", 0.037, 0.877, 0.8982], ["La", 0.1692, 0.8252, 0.6801], ["La", 0.1804, 0.8526, 0.2881], ["O", 0.1162, 0.2401, 0.7628], ["La", 0.4537, 0.757, 0.6591], ["O", 0.5443, 0.8298, 0.8893], ["N", 0.8186, 0.1458, 0.8741], ["O", 0.0857, 0.5571, 0.6909], ["O", 0.7269, 0.9402, 0.0559], ["O", 0.3543, 0.9544, 0.3093], ["La", 0.3253, 0.8135, 0.9768], ["O", 0.4828, 0.2978, 0.0693], ["O", 0.0465, 0.1536, 0.326], ["N", 0.6439, 0.679, 0.7], ["La", 0.4994, 0.6075, 0.1421], ["La", 0.4042, 0.102, 0.143], ["O", 0.3498, 0.171, 0.7205], ["La", 0.6875, 0.4904, 0.6624], ["O", 0.3849, 0.4465, 0.7697], ["Al", 0.3603, 0.3754, 0.1135], ["O", 0.4941, 0.6606, 0.335], ["O", 0.0589, 0.6287, 0.9441], ["Al", 0.9939, 0.0906, 0.2013], ["O", 0.6262, 0.4751, 0.2054], ["O", 0.2928, 0.7115, 0.553], ["La", 0.5351, 0.3289, 0.3227], ["O", 0.3721, 0.4414, 0.249], ["O", 0.3776, 0.1995, 0.3306], ["O", 0.1513, 0.6525, 0.3311], ["O", 0.1758, 0.7623, 0.0989], ["O", 0.2646, 0.415, 0.5089], ["O", 0.8695, 0.3184, 0.6368], ["La", 0.8297, 0.93, 0.8739], ["O", 0.3561, 0.9284, 0.6787], ["O", 0.0876, 0.3783, 0.2024], ["O", 0.5428, 0.0495, 0.9977], ["N", 0.7859, 0.7335, 0.9129], ["La", 0.8963, 0.3342, 0.2378], ["O", 0.2892, 0.7163, 0.811], ["La", 0.4505, 0.0361, 0.8161], ["La", 0.0779, 0.5748, 0.1621], ["La", 0.7145, 0.5812, 0.3519], ["O", 0.5383, 0.454, 0.4959], ["Al", 0.5853, 0.9031, 0.019], ["La", 0.0967, 0.376, 0.6154], ["O", 0.8104, 0.4856, 0.8306], ["Al", 0.8643, 0.3807, 0.4998], ["O", 0.8176, 0.3447, 0.0527], ["La", 0.7112, 0.1588, 0.056], ["O", 0.5921, 0.1479, 0.2317], ["Al", 0.2059, 0.1474, 0.6801], ["La", 0.7864, 0.5811, 0.0498], ["O", 0.0996, 0.8686, 0.47], ["La", 0.521, 0.4101, 0.9037], ["N", 0.2028, 0.1693, 0.5264], ["O", 0.9473, 0.7241, 0.1148], ["O", 0.832, 0.0521, 0.5404], ["O", 0.8863, 0.5297, 0.2343], ["O", 0.6884, 0.7054, 0.1916], ["O", 0.9337, 0.7811, 0.6352], ["La", 0.9941, 0.6694, 0.4803], ["O", 0.2628, 0.2612, 0.1131], ["O", 0.4858, 0.8377, 0.1132], ["O", 0.8396, 0.7387, 0.3977], ["La", 0.4271, 0.3295, 0.614], ["La", 0.7166, 0.1167, 0.3861], ["Al", 0.1229, 0.2983, 0.0797], ["O", 0.5508, 0.1705, 0.5105], ["La", 0.9179, 0.3224, 0.8766], ["O", 0.831, 0.5277, 0.5239], ["O", 0.7647, 0.33, 0.3974], ["La", 0.3899, 0.0541, 0.4887]]}, "structure_after_r2scan": {"lattice_angstrom": [[11.166, 0.277, 0.378], [0.277, 12.211, 0.055], [0.378, 0.055, 11.936]], "sites_fractional": [["La", 0.7726, 0.1579, 0.6975], ["O", 0.5867, 0.7549, 0.4857], ["La", 0.1033, 0.0606, 0.8889], ["O", 0.1388, 0.0055, 0.6826], ["O", 0.6538, 0.9774, 0.3858], ["O", 0.0469, 0.9654, 0.27], ["La", 0.838, 0.8805, 0.2303], ["Al", 0.0499, 0.76, 0.0012], ["La", 0.7374, 0.872, 0.5542], ["La", 0.2129, 0.5111, 0.8677], ["La", 0.187, 0.2897, 0.3442], ["La", 0.3123, 0.5588, 0.4342], ["La", 0.5231, 0.8466, 0.3143], ["O", 0.2867, 0.5123, 0.0525], ["O", 0.0893, 0.1443, 0.0989], ["O", 0.1007, 0.344, 0.9506], ["La", 0.9026, 0.6234, 0.7782], ["O", 0.8519, 0.0757, 0.1919], ["Al", 0.6303, 0.7102, 0.8719], ["O", 0.0369, 0.4154, 0.4376], ["O", 0.5756, 0.6215, 0.9853], ["N", 0.2982, 0.0026, 0.9423], ["O", 0.6813, 0.9857, 0.7209], ["O", 0.6212, 0.2986, 0.739], ["La", 0.0504, 0.024, 0.4758], ["N", 0.0543, 0.8655, 0.8893], ["La", 0.1595, 0.8161, 0.6946], ["La", 0.205, 0.8266, 0.2809], ["O", 0.1425, 0.2198, 0.7407], ["La", 0.4501, 0.6864, 0.6499], ["O", 0.555, 0.8435, 0.8997], ["N", 0.862, 0.1247, 0.8686], ["O", 0.0474, 0.476, 0.7592], ["O", 0.7298, 0.933, 0.0525], ["O", 0.3467, 0.9665, 0.3073], ["La", 0.326, 0.8119, 0.9453], ["O", 0.5012, 0.3951, 0.0851], ["O", 0.9891, 0.1851, 0.3298], ["N", 0.6149, 0.6421, 0.7386], ["La", 0.4576, 0.6062, 0.1527], ["La", 0.3579, 0.0743, 0.1148], ["O", 0.3745, 0.1298, 0.6589], ["La", 0.6862, 0.4742, 0.6514], ["O", 0.4055, 0.4353, 0.7923], ["Al", 0.3472, 0.3936, 0.1177], ["O", 0.3861, 0.7069, 0.3126], ["O", 0.0335, 0.6184, 0.9631], ["Al", 0.0027, 0.094, 0.2158], ["O", 0.5957, 0.5242, 0.2578], ["O", 0.1944, 0.6327, 0.5787], ["La", 0.5304, 0.3475, 0.3163], ["O", 0.3305, 0.442, 0.2605], ["O", 0.3858, 0.2039, 0.2973], ["O", 0.1403, 0.6458, 0.3272], ["O", 0.1833, 0.7526, 0.0854], ["O", 0.2942, 0.3795, 0.506], ["O", 0.8839, 0.3267, 0.6144], ["La", 0.8357, 0.9079, 0.858], ["O", 0.3824, 0.8661, 0.7109], ["O", 0.0782, 0.3687, 0.183], ["O", 0.5401, 0.0611, 0.0042], ["N", 0.7862, 0.7291, 0.9029], ["La", 0.865, 0.3538, 0.2194], ["O", 0.2781, 0.6849, 0.8097], ["La", 0.4665, 0.0089, 0.7908], ["La", 0.0902, 0.5672, 0.1646], ["La", 0.7129, 0.6124, 0.378], ["O", 0.5125, 0.5051, 0.5407], ["Al", 0.5794, 0.917, 0.0246], ["La", 0.1086, 0.3631, 0.6166], ["O", 0.7774, 0.4709, 0.8328], ["Al", 0.8882, 0.4084, 0.4894], ["O", 0.8148, 0.3251, 0.0372], ["La", 0.7306, 0.1447, 0.0511], ["O", 0.6782, 0.2404, 0.2311], ["Al", 0.2157, 0.1249, 0.6464], ["La", 0.7845, 0.6347, 0.0735], ["O", 0.1277, 0.8453, 0.4745], ["La", 0.5696, 0.4344, 0.9041], ["N", 0.1975, 0.1544, 0.4967], ["O", 0.9406, 0.7586, 0.1168], ["O", 0.8444, 0.0466, 0.5333], ["O", 0.8803, 0.5415, 0.223], ["O", 0.6848, 0.7401, 0.2216], ["O", 0.9232, 0.7831, 0.6587], ["La", 0.0106, 0.68, 0.4869], ["O", 0.2877, 0.2677, 0.0918], ["O", 0.4639, 0.8658, 0.1149], ["O", 0.8487, 0.7764, 0.405], ["La", 0.4416, 0.321, 0.6357], ["La", 0.7473, 0.1453, 0.388], ["Al", 0.1334, 0.2813, 0.0735], ["O", 0.5606, 0.2212, 0.476], ["La", 0.9253, 0.3303, 0.8678], ["O", 0.8465, 0.547, 0.5377], ["O", 0.7712, 0.3802, 0.4057], ["La", 0.4061, 0.0921, 0.4443]]}, "run_times": ["r²SCAN and HSE06 on the channel's crystal in our DFT code (8 atoms): 120 s on 16 vCPUs (Intel Xeon).", "melt, quench and vibrations of the glass with PET-MAD, 6 runs (97 atoms): 1,445 to 1,793 s each on 4 vCPUs (AMD EPYC).", "r²SCAN relaxation of the glass in our DFT code, 6 runs (97 atoms): 278 to 640 s each on 16 vCPUs (AMD EPYC, Intel Xeon).", "levels of the glass in our DFT code, once with HSE06 and twice with dielectric-dependent PBE0, 6 runs (97 atoms): 256 to 972 s each on 16 vCPUs (AMD EPYC, Intel Xeon).", "melt and quench of the insulator on the channel with PET-MAD, 10 runs (213 atoms): 917 to 1,190 s each on 16 vCPUs (AMD EPYC, Intel Xeon).", "r²SCAN relaxation of the stack in our DFT code, 10 runs (213 atoms): 337 to 644 s each on 16 vCPUs (Intel Xeon)."]}